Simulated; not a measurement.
{"formula": "Cs2Ag2SnS4", "space_group": "P4_2/mcm", "property": "orbital make-up of the electronic states", "method": {"name": "r²SCAN+rVV10, with Löwdin's projections of the states", "program": "our DFT code", "known_error": "In our tests on 61 crystals, our DFT code and VASP agreed within 0.05 eV on a centre and 1 point on a share nine times in ten, but another choice of orbitals often changes a share by 10 to 60% of itself, and typically moves a centre by 0.1 eV, or by 0.3 for an early metal's d and 0.7 for a metal's p."}, "notes": ["Our DFT code projects the states on free atoms' orbitals, made orthogonal by Löwdin's method, and our own script averages over energy, so counts and shares are approximate.", "A shell's centre is the mean energy of the middle 80% of its filled states, over all its element's atoms, and its marks are the means around their 10% and 90% points. Its count includes its share of the bonds, so a formally empty shell has one too.", "Energies are from the valence-band top, and states are counted down to −12 eV, or −17 for Cs 5p, Sn 5s, Sn 5p and S 3p. A shell may have gaps between its marks, so its centre is a mean and needn't be a level. Weight in a distant band can pull a mark far out, and the centre too.", "The shares of the highest filled and the lowest empty state are means over any states that are degenerate with them. Those within 0.3 eV can differ, since a flatter band nearby can outweigh that state.", "The rest of the states lies in shells that aren't named, such as most elements' outer s, or in no orbital, as between the atoms. At the lowest empty state it is so large that the named shells are a poor description. Most metals' empty p shells aren't projected on, so their neighbours' counts and shares take in part of that weight.", "The empty d shell of Cs isn't projected on, so the other atoms' shares take in part of that weight.", "These states are calculated without spin–orbit coupling, which would split Cs 5p and Sn 5p.", "The remaining notes are on the crystal's structure and ground state.", "r²SCAN+rVV10 puts Cu's and Ag's filled d levels too high, so such a compound's gap is typically 0.6 to 1.1 eV too narrow, and can close."], "caution": "The crystal's structure or ground state is in some doubt; see the notes after the results.", "structure": {"cell": {"a": 6.288, "c": 13.304}, "sites": [["Cs", "4i", 0.2674, 0.2674, 0], ["Ag", "4e", 0, 0.5, 0.25], ["Sn", "2b", 0, 0, 0.25], ["S", "8o", 0.2223, 0.2223, 0.3539]], "relaxed_in": "r²SCAN+rVV10", "starting_structure": "a calculated one from the Open Quantum Materials Database"}, "values": {"filled_shells": {"Cs 5p": {"electrons_per_atom": 6.0, "centre_eV": -8.4, "lower_mark_eV": -8.6, "upper_mark_eV": -8.1}, "Ag 4d": {"electrons_per_atom": 9.8, "centre_eV": -3.04, "lower_mark_eV": -4.1, "upper_mark_eV": -1.1}, "Sn 5s": {"electrons_per_atom": 1.2, "centre_eV": -8.74, "lower_mark_eV": -13.5, "upper_mark_eV": -5.8}, "Sn 5p": {"electrons_per_atom": 2.1, "centre_eV": null, "lower_mark_eV": null, "upper_mark_eV": -2.8}, "S 3p": {"electrons_per_atom": 4.9, "centre_eV": -2.29, "lower_mark_eV": -4.7, "upper_mark_eV": -0.5}}, "shares_within_0.3_eV_of_the_valence_band_top_percent": {"S 3p": 73, "Ag 4d": 24, "the rest": 3}, "shares_within_0.3_eV_of_the_conduction_band_bottom_percent": {"S 3p": 38, "Sn 5s": 25, "the rest": 37}, "shares_of_the_highest_filled_state_percent": {"S 3p": 74, "Ag 4d": 23, "the rest": 2}, "shares_of_the_lowest_empty_state_percent": {"S 3p": 27, "Sn 5s": 13, "Ag 4d": 1, "the rest": 60}}, "ground_state": {"method": "r²SCAN+rVV10", "program": "our DFT code", "energy_above_hull_meV_per_atom": 57, "magnetic_order": "none"}, "notes_on_the_results": {"notes": ["Part of Sn 5p lies far down, among the s bands, which pull its lower mark down to −12.4 eV, and can pull its centre too, which comes out at −6.30 eV, so neither is given as a value.", "The highest energy at which Cs 5p holds most of the states is −8.11 eV, and the next band begins 1.15 eV above that.", "The remaining notes are on the crystal's structure and ground state.", "The crystal lies 57 meV per atom above another structure of this formula, one from our own calculations in space group Fddd."]}, "run_times": {"this_property": ["Our DFT code, r²SCAN+rVV10 single point with density of states (18 atoms, 48 k-points, 405-point k-mesh for the density of states): 36 s on 16 vCPUs (Intel Xeon)."]}}